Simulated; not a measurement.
{"formula": "BaAs2Te2Se6", "space_group": "P-1", "property": "orbital make-up of the electronic states", "method": {"name": "r²SCAN+rVV10, with Löwdin's projections of the states", "program": "our DFT code", "known_error": "In our tests on 61 crystals, our DFT code and VASP agreed within 0.05 eV on a centre and 1 point on a share nine times in ten, but another choice of orbitals often changes a share by 10 to 60% of itself, and typically moves a centre by 0.1 eV, or by 0.3 for an early metal's d and 0.7 for a metal's p."}, "notes": ["Our DFT code projects the states on free atoms' orbitals, made orthogonal by Löwdin's method, and our own script averages over energy, so counts and shares are approximate.", "A shell's centre is the mean energy of the middle 80% of its filled states, over all its element's atoms, and its marks are the means around their 10% and 90% points. Its count includes its share of the bonds, so a formally empty shell has one too.", "Energies are from the valence-band top, and states are counted down to −17 eV. A shell may have gaps between its marks, so its centre is a mean and needn't be a level. Weight in a distant band can pull a mark far out, and the centre too.", "The shares of the highest filled and the lowest empty state are means over any states that are degenerate with them. Those within 0.3 eV can differ, since a flatter band nearby can outweigh that state.", "The rest of the states lies in shells that aren't named, such as most elements' outer s, or in no orbital, as between the atoms. Most metals' empty p shells aren't projected on, so their neighbours' counts and shares take in part of that weight.", "The empty d shell of Ba is projected on for the shares, and not for the counts.", "The d shell of Ba is wide enough to take in part of the neighbours' states, so its weight in the filled states can be too high.", "These states are calculated without spin–orbit coupling, which would split Ba 5p, Se 4p and Te 5p.", "The remaining notes are on the crystal's structure and ground state.", "Without spin–orbit coupling, a narrow gap in r²SCAN+rVV10 of a compound of Sb, Te, Hg or Tl can be too wide as well as too narrow."], "structure": {"cell": {"a": 5.601, "b": 7.254, "c": 8.718, "alpha": 86.88, "beta": 70.73, "gamma": 87.36}, "sites": [["Ba", "1a", 0, 0, 0], ["As", "2i", 0.4327, 0.5861, 0.2053], ["Te", "2i", 0.3123, 0.9365, 0.3637], ["Se", "2i", -0.0019, 0.6755, 0.311], ["Se", "2i", 0.3325, 0.7964, 0.6333], ["Se", "2i", 0.4301, 0.264, 0.0625]], "relaxed_in": "r²SCAN+rVV10", "starting_structure": "a calculated one from the Alexandria database"}, "values": {"filled_shells": {"Ba 5p": {"electrons_per_atom": 6.0, "centre_eV": -13.33, "lower_mark_eV": -13.8, "upper_mark_eV": -12.8}, "As 4s": {"electrons_per_atom": 1.9, "centre_eV": -10.62, "lower_mark_eV": -15.0, "upper_mark_eV": -3.2}, "As 4p": {"electrons_per_atom": 2.8, "centre_eV": null, "lower_mark_eV": null, "upper_mark_eV": -1.7}, "Te 5s": {"electrons_per_atom": 1.9, "centre_eV": -11.41, "lower_mark_eV": -14.8, "upper_mark_eV": -5.6}, "Te 5p": {"electrons_per_atom": 3.7, "centre_eV": -3.65, "lower_mark_eV": null, "upper_mark_eV": -0.9}, "Se 4p": {"electrons_per_atom": 4.5, "centre_eV": -2.59, "lower_mark_eV": -6.0, "upper_mark_eV": -0.9}}, "shares_within_0.3_eV_of_the_valence_band_top_percent": {"Se 4p": 53, "Te 5p": 34, "As 4p": 4, "As 4s": 3, "Ba 5d": 3, "the rest": 3}, "shares_within_0.3_eV_of_the_conduction_band_bottom_percent": {"Se 4p": 30, "As 4p": 25, "Te 5p": 24, "Ba 5d": 8, "Te 5s": 2, "As 4s": 1, "the rest": 10}, "shares_of_the_highest_filled_state_percent": {"Se 4p": 54, "Te 5p": 36, "As 4s": 3, "As 4p": 2, "Ba 5d": 1, "Te 5s": 1, "the rest": 3}, "shares_of_the_lowest_empty_state_percent": {"As 4p": 32, "Te 5p": 24, "Se 4p": 21, "Ba 5d": 10, "Te 5s": 2, "the rest": 12}}, "ground_state": {"method": "r²SCAN+rVV10", "program": "our DFT code", "energy_above_hull_meV_per_atom": 110, "magnetic_order": "none"}, "notes_on_the_results": {"notes": ["Part of As 4p lies far down, among the s bands, which pull its lower mark down to −11.1 eV, and can pull its centre too, which comes out at −4.33 eV, so neither is given as a value.", "Part of Te 5p lies far down, among the s bands, which pull its lower mark down to −8.4 eV, so that isn't given as a value.", "The highest energy at which Ba 5p holds most of the states is −13.18 eV, with no empty range between that and the next filled states."]}, "run_times": {"this_property": ["Our DFT code, r²SCAN+rVV10 single point with density of states, 2 runs (11 atoms, 96 k-points, 616-point k-mesh for the density of states): 60 to 66 s each on 16 vCPUs (AMD EPYC).", "Of these, the runs added for the analysis of the shells (methods run: r²SCAN+rVV10) used 18 vCPU-minutes.", "Of these, the runs added for the analysis of the band edges (methods run: r²SCAN+rVV10) used 16 vCPU-minutes.", "A calculation may also rest on runs that weren't added for it."]}}